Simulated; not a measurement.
{"formula": "Sr4Cr3O10", "space_group": "I4/mmm", "property": "altermagnetism and spin splitting", "method": {"name": "r²SCAN+U (U = 1 eV on Cr)", "program": "dft", "known_error": "Its classing of a given order agreed with a second analysis for all 137 antiferromagnets in our tests, so it is as sure as the calculated order and structure."}, "notes": ["The remaining notes are on the crystal's structure and ground state.", "r²SCAN+U can choose the wrong magnetic order, or give one to a crystal that really has none."], "structure": {"cell": {"a": 3.858, "c": 27.247}, "sites": [["Sr", "4e", 0, 0, 0.2998], ["Sr", "4e", 0, 0, 0.4324], ["Cr", "2a", 0, 0, 0], ["Cr", "4e", 0, 0, 0.1384], ["O", "4c", 0, 0.5, 0], ["O", "4e", 0, 0, 0.0685], ["O", "4e", 0, 0, 0.2074], ["O", "8g", 0, 0.5, 0.1374]], "relaxed_in": "r²SCAN+U (U = 1 eV on Cr)", "starting_structure": "a calculated one from the Open Quantum Materials Database"}, "values": {"is_altermagnet": false, "largest_spin_moment_within_a_sphere_μB": 1.65}, "ground_state": {"method": "r²SCAN+U", "program": "dft", "energy_above_hull_meV_per_atom": 20, "magnetic_order": "antiferromagnetic"}, "notes_on_the_results": {"notes": ["In the calculated order, spins are parallel out to 3.77 Å, and opposed in all of the Cr1–Cr1 pairs at 3.86 Å and in all of the Cr2–Cr2 pairs at 3.86 Å. An element's sites are numbered as they come in the structure. The real crystal's pattern can be another.", "It isn't an altermagnet, since a translation takes one spin's atoms to the other's, which makes the two spins' bands the same at every k-point. None of the orders that were searched is one.", "The remaining notes are on the crystal's structure and ground state.", "In our tests on oxides of tetravalent or pentavalent Cr, so narrow a gap in r²SCAN with a U was typically a quarter of HSE06's. So it may be several times too narrow, though the only one that we could set against measurement was too wide."]}}